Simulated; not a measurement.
{"formula": "Cu0.25Ag0.75GaSe2", "space_group": "I-42d", "property": "random alloy", "of": {"alloy": "Cu1-xAgxGaSe2", "x": 0.75}, "method": {"name": "r²SCAN on a special quasirandom cell of 96 atoms, at 0 K and without the entropy of mixing; the gap is HSE06's without spin–orbit coupling, self-consistent on one k-point, plus what a dense mesh adds in the end members, and with degenerate band edges averaged", "program": "The DFT code, and icet 4.0 for the arrangement", "known_error": "In our tests on 14 alloys of tetrahedral semiconductors, the gap (with spin–orbit coupling, where that was calculated) was on average 0.2 eV narrower than the measured one (mostly at low temperature); outside the nitrides the bowing was on average 0.1 eV off, and usually too small; and six alloys' interaction parameters lay on average 0.03 eV from those fitted to phase diagrams, usually above."}, "notes": ["The gap with spin–orbit coupling is HSE06's, less the 0.03 eV that the coupling takes from the end members' gaps in r²SCAN, in proportion.", "The distances are means over each shared site's 4 nearest atoms.", "The formation energy is relative to fcc Ag, fcc Cu, α-Ga and trigonal Se."], "values": {"band_gap_eV": 1.33, "band_gap_with_spin_orbit_eV": 1.3, "gap_type": "direct", "valence_top_at": "Γ", "conduction_bottom_at": "Γ", "bowing_at_this_x_eV": 0.33, "end_members_gaps_in_this_structure_eV": {"CuGaSe2": 1.35, "AgGaSe2": 1.4}, "mixing_energy_meV_per_atom": 7.1, "interaction_parameter_eV_per_shared_site": 0.152, "formation_energy_eV_per_atom": -0.543, "density_g_per_cm3": 5.59, "volume_Å3_per_atom": 24.07, "volume_above_vegards_law_percent": -0.1, "mean_nearest_neighbour_distances_Å": {"Cu–Se": 2.44, "Ag–Se": 2.64}}, "structure": {"cell": {"a": 5.892, "c": 11.095}, "sites": [[{"Cu": 0.25, "Ag": 0.75}, "4a", 0, 0, 0], ["Ga", "4b", 0, 0, 0.5], ["Se", "8d", 0.2733, 0.25, 0.125]], "relaxed_in": "r²SCAN", "starting_structure": "one between the relaxed CuGaSe2 and AgGaSe2, both begun in the structure of CuGaSe2, which is a measured one from the Crystallography Open Database"}, "ground_state": {"method": "r²SCAN", "program": "dft", "energy_above_hull_meV_per_atom": 7}, "notes_on_the_results": {"notes": ["The structure is the supercell's average, in CuGaSe2's symmetry, and the atoms lie up to 0.22 Å from its sites. A learned potential took the relaxation's first steps, and DFT finished it."]}, "run_times": {"this_property": ["r²SCAN single point, 3 runs (8 atoms): from 16 s (75 k-points, spin-polarised) to 24 s (256 k-points) on 4 vCPUs (Intel Xeon), summing to 56 s.", "r²SCAN relaxation (8 atoms, 5×5×5 k-mesh, 5 steps): 35 s on 4 vCPUs (Intel Xeon).", "r²SCAN single point with band energies, 2 runs (8 atoms, 147 k-points): 11 s (bands at 3 k-points) and 34 s (bands at 90 k-points) on 4 vCPUs.", "The learned potential PET-MAD, first guess at the structure, which DFT may not use (8 atoms): 12 s on 4 vCPUs (AMD EPYC).", "r²SCAN single point, 7 runs (8 atoms): from 9 s (6×6×6 k-mesh) to 13 s (96 k-points) on 4 vCPUs (AMD EPYC), summing to 77 s.", "r²SCAN relaxation, 2 runs (8 atoms): 14 s (5×5×5 k-mesh, 4 steps) and 14 s (75 k-points, 5 steps) on 4 vCPUs (AMD EPYC).", "r²SCAN relaxation (96 atoms, 2×2×2 k-mesh, 4 steps): 3.3 min on 16 vCPUs (AMD EPYC).", "r²SCAN single point with band energies, 4 runs (8 atoms): from 7 s (12 k-points, bands at 3 k-points) to 19 s (5×5×5 k-mesh, bands at 70 k-points) on 4 vCPUs (AMD EPYC), summing to 43 s.", "r²SCAN single point with band energies (96 atoms, 1 k-point, bands at 1 k-point): 31 s on 16 vCPUs (AMD EPYC).", "The learned potential PET-MAD, relaxations of the shaken end members, with the choice of their supercell (96 atoms): 58 s on 4 vCPUs (AMD EPYC).", "HSE06 single point with band energies, 4 runs (8 atoms, bands at 3 k-points): from 19 s (12 k-points) to 30 s (5×5×5 k-mesh) on 16 vCPUs (AMD EPYC), summing to 1.7 min.", "icet and the learned potential PET-MAD, search for a special quasirandom structure, and its relaxation to start DFT from (96 atoms): 60 s on 4 vCPUs (AMD EPYC).", "r²SCAN+SOC single point with band energies, 2 runs (8 atoms, 12 k-points, bands at 3 k-points): 18 s each on 4 vCPUs (AMD EPYC).", "HSE06 single point with unfolded bands (96 atoms, 1 k-point, bands at 1 k-point): 24 min on 32 vCPUs (AMD EPYC).", "Together these used 15 vCPU-hours.", "Its runs, timed or not, include those on its pure end members."]}}